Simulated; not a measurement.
{"formula": "C4H3O2N2I", "space_group": "P2_1", "property": "electric field gradients and quadrupole couplings", "method": {"name": "r²SCAN+rVV10", "program": "dft", "known_error": "In our tests on 74 crystals, 83 quadrupole couplings of various elements lay typically 10% from the measured ones, and within 25% four times in five, though small ones can be far off."}, "notes": ["The gradients are for atoms at rest. Vzz is the tensor's principal value of largest size. A coupling is the size of eQVzz/h, for the isotope's tabulated quadrupole moment Q (Stone, IAEA, INDC(NDS)-0833, 2021). A site's number counts its element's sites in the structure's order.", "Spin–orbit coupling is left out, which can move the gradients at and beside I. In our tests it moved some heavy elements' by next to nothing, and Bi's in Bi₂Se₃ by over half.", "Our tests had no ²H, and no ¹⁴N in a molecule. Where water or a CH₃, NH₃ or NH₄ group turns, a measured coupling is an average, and can be far smaller.", "The remaining notes are on the crystal's structure and ground state.", "In a crystal of molecules, the gap in r²SCAN+rVV10 was typically 35 to 45% narrower than by G₀W₀ in our tests."], "caution": "Some of these results are doubtful; see the notes after them.", "values": {"sites": {"C1": {"Vzz_1e21_V_per_m2": -3.41, "asymmetry": 0.77}, "C2": {"Vzz_1e21_V_per_m2": 2.25, "asymmetry": 0.63}, "C3": {"Vzz_1e21_V_per_m2": 2.35, "asymmetry": 0.31}, "C4": {"Vzz_1e21_V_per_m2": 2.98, "asymmetry": 0.84}, "H1": {"Vzz_1e21_V_per_m2": 2.76, "asymmetry": 0.06, "isotope": "2H", "quadrupole_coupling_size_MHz": 0.191, "highest_NQR_line_MHz": 0.146}, "H2": {"Vzz_1e21_V_per_m2": 3.03, "asymmetry": 0.14, "isotope": "2H", "quadrupole_coupling_size_MHz": 0.209, "highest_NQR_line_MHz": 0.165}, "H3": {"Vzz_1e21_V_per_m2": 2.55, "asymmetry": 0.19, "isotope": "2H", "quadrupole_coupling_size_MHz": 0.176, "highest_NQR_line_MHz": 0.141}, "O1": {"Vzz_1e21_V_per_m2": -12.8, "asymmetry": 0.72, "isotope": "17O", "quadrupole_coupling_size_MHz": 7.93, "highest_NQR_line_MHz": 2.2}, "O2": {"Vzz_1e21_V_per_m2": -14.1, "asymmetry": 0.42, "isotope": "17O", "quadrupole_coupling_size_MHz": 8.75, "highest_NQR_line_MHz": 2.54}, "N1": {"Vzz_1e21_V_per_m2": -5.93, "asymmetry": 0.45, "isotope": "14N", "quadrupole_coupling_size_MHz": 2.93, "highest_NQR_line_MHz": 2.52}, "N2": {"Vzz_1e21_V_per_m2": -5.58, "asymmetry": 0.62, "isotope": "14N", "quadrupole_coupling_size_MHz": 2.76, "highest_NQR_line_MHz": 2.49}, "I": {"Vzz_1e21_V_per_m2": 118, "asymmetry": 0.1, "Vzz_axis": "towards a neighbouring C", "isotope": "127I", "quadrupole_coupling_size_MHz": 1965, "highest_NQR_line_MHz": 588}}}, "structure": {"cell": {"a": 4.794, "b": 4.445, "c": 13.972, "beta": 93.55}, "sites": [["C", "2a", 0.0347, 0, 0.2435], ["C", "2a", 0.2062, 0.9364, 0.0874], ["C", "2a", 0.2269, 0.2148, 0.2681], ["C", "2a", 0.4143, 0.3162, 0.1981], ["H", "2a", 0.1178, 0.4178, 0.7088], ["H", "2a", 0.1239, 0.2038, 0.8575], ["H", "2a", 0.5242, 0.2279, 0.0609], ["O", "2a", 0.2087, 0.8007, 0.0108], ["O", "2a", 0.4117, 0.0195, 0.7905], ["N", "2a", 0.0219, 0.8693, 0.1554], ["N", "2a", 0.3872, 0.1647, 0.1117], ["I", "2a", 0.2652, 0.4027, 0.4041]], "relaxed_in": "r²SCAN+rVV10", "starting_structure": "a measured one from the Crystallography Open Database"}, "ground_state": {"method": "r²SCAN+rVV10", "program": "dft", "energy_above_hull_meV_per_atom": 164, "magnetic_order": "none"}, "notes_on_the_results": {"notes": ["Among the atoms of I, Vzz lies along 2 different directions.", "By Löwdin's projections, I's p orbital along the axis of Vzz holds 1.05 electrons, and the two across it 1.94 each on average. These counts move charge from anions to cations, so they compare only between sites with like neighbours, and to about 0.03 electron. In our tests such counts followed large changes of a gradient, but not always those of about 10%.", "Where the asymmetry is near 1, Vzz's sign and axis say little."]}, "run_times": {"this_property": ["r²SCAN+rVV10 single point with electric field gradients (24 atoms, 140 k-points): 14 s on 16 vCPUs (AMD EPYC).", "r²SCAN+rVV10 single point (24 atoms, 140 k-points): 19 s on 16 vCPUs (AMD EPYC).", "Together these used 8.8 vCPU-minutes."]}}